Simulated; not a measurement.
{"formula": "Ca4Ag", "space_group": "I-42d", "property": "plasma frequency and Fermi velocity", "method": {"name": "r²SCAN", "program": "The DFT code and BoltzTraP2 26.3.1", "known_error": "In our tests on 28 metals, its plasma frequencies missed the measured ones by 13% in the median and were mostly too high, most of all in the magnets Fe and FeSn, at 1.7 and 2.6 times the measured."}, "notes": ["BoltzTraP2 interpolated the bands from 2415 irreducible k-points. The sums over the Fermi surface are at 300 K, without spin–orbit coupling. The plasma frequency is Drude's, unscreened. All electrons are taken to have one mean free path λ, which isn't calculated. Correlations that make electrons heavier are left out.", "These are the figures of the magnetic order that is given, and can change much with that order."], "values": {"plasma_frequency_eV": 2.63, "rms_fermi_velocity_1e5_m_per_s": 3.56, "resistivity_times_mean_free_path_1e-16_ohm_m2": 27.1, "lowest_plasma_frequency_eV": 2.48, "highest_plasma_frequency_eV": 2.9, "resistivity_times_mean_free_path_along_best_axis_1e-16_ohm_m2": 22.6, "resistivity_times_mean_free_path_along_worst_axis_1e-16_ohm_m2": 30.1, "spin_polarisation_of_current_percent": 22}, "structure": {"cell": {"a": 9.571, "c": 8.194}, "sites": [["Ca", "16e", 0.0338, 0.1983, 0.3384], ["Ag", "4a", 0, 0, 0]], "relaxed_in": "r²SCAN", "starting_structure": "a calculated one from the Alexandria database"}, "ground_state": {"method": "r²SCAN", "program": "dft", "energy_above_hull_meV_per_atom": null, "magnetic_order": "ferrimagnetic"}, "notes_on_the_results": {"notes": ["The plasma frequency is 2.48 eV in the ab plane and 2.90 along c, with a root mean square of 2.63.", "The resistivity times λ is 30.1 × 10⁻¹⁶ Ω m² in the ab plane and 22.6 along c, with a harmonic mean of 27.1.", "The mean plasma frequency is 2.05 eV for the majority spin and 1.64 eV for the minority spin, which add in squares. In these sums the two spins have 0.40 and 0.38 states per eV and atom, with root-mean-square velocities of 3.89 and 3.18 × 10⁵ m/s. With one relaxation time, the current's spin polarisation is 22%, in favour of the majority spin.", "The remaining notes are on the crystal's structure and ground state.", "The spin density's absolute value adds up to 1.40 μB per formula unit, and the moments within atomic spheres, without their signs, to 0.04. Before it's relaxed, this state lies 4.7 meV per atom below the one without spin, and 5.2 on a finer k-mesh. DFT often gives a metal weak moments that the real one lacks, so this one's may not be real.", "The energy above the hull has no value, since the competing phases weren't searched for spins that no one atom holds, which could lower them too. The crystal's state without spin lies at least 51 meV per atom above the hull, by our list of measured and predicted phases in the same method, and perhaps much more. Another structure of this formula, one from Alexandria in space group P-1, lies 9 meV per atom below the crystal's state without spin."]}, "run_times": {"this_property": ["r²SCAN single point with band energies, 3 runs (10 atoms, 256 k-points, spin-polarised): from 3.9 min (bands at 27 k-points) to 9.0 min (bands at 66 k-points) on 4 vCPUs (Intel Xeon), summing to 18 min.", "r²SCAN single point with band energies, 9 runs (10 atoms, 256 k-points, spin-polarised): from 1.8 min to 15 min (both of those: bands at 320 k-points) on 16 vCPUs (Intel Xeon), summing to 44 min.", "BoltzTraP2, band interpolation and Boltzmann transport, 6 runs (10 atoms, 16 bands): from 4 s (150 irreducible k-points) to 90 s (2,415 irreducible k-points) on 4 vCPUs, summing to 2.1 min.", "Together these used 13 vCPU-hours."]}}